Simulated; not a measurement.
{"formula": "TaWCo6", "space_group": "P-6m2", "property": "magnetocrystalline anisotropy and orbital moments", "method": {"name": "r²SCAN with spin–orbit coupling, in the projected form, by second variation, summed by tetrahedra, without the spins' canting", "program": "dft", "known_error": "On 20 ferromagnetic metals in our tests, given their measured structures and orders, it had the measured easy direction for 16 and the anisotropy constant within a factor of two for 10, but another order can reverse its sign. r²SCAN has no unique form for spins that can tilt. On 60 random magnets with small cells, in the DFT code but with smearing, older PAW data and coarser k-meshes, the spin–orbit part in its multicollinear form, which we trust less, differed from the projected form's by a median of 21%, and had the other sign for 6."}, "notes": ["The anisotropy is for 0 K, and includes the dipolar energy. We haven't tested the orbital moments against measurements.", "The remaining notes are on the crystal's structure and ground state.", "r²SCAN puts the magnetic metals Cr, Fe and Co too low in energy beside many of their compounds, so one that has been made can seem unstable, most of all where that element is among its competing phases.", "r²SCAN can give a metal moments that are too large, or that the real one lacks, and can choose the wrong order."], "caution": "Some of these results are doubtful; see the notes after them.", "values": {"anisotropy_constant_MJ_per_m3": 0.46, "anisotropy_energy_meV_per_magnetic_atom": 0.045, "easy_axis": "c", "hard_axis": "a", "direction_is_clear_of_the_k_point_error": true, "orbital_moments_μB": {"spins along c": {"Ta": -0.006, "W": -0.003, "Co1": 0.059, "Co2": 0.062}, "spins along [120]": {"Ta": -0.002, "W": 0.009, "Co1": 0.054, "Co2": 0.049}}}, "structure": {"cell": {"a": 5.099, "c": 4.169}, "sites": [["Ta", "1a", 0, 0, 0], ["W", "1d", "1/3", "2/3", 0.5], ["Co", "3j", 0.5039, 0.4961, 0], ["Co", "3k", 0.8262, 0.1738, 0.5]], "relaxed_in": "r²SCAN", "starting_structure": "a calculated one, made by putting other elements into a structure from the Materials Project or the Crystallography Open Database and relaxing it with the learned potential PET-OMat"}, "ground_state": {"method": "r²SCAN", "program": "dft", "energy_above_hull_meV_per_atom": 56, "magnetic_order": "antiferromagnetic", "kind_of_order_is_decided_in_this_method": false}, "notes_on_the_results": {"notes": ["In the calculated order, spins are parallel out to 2.52 Å, and opposed in 2/3 of the Co1–Co1 pairs at 2.61 Å and in 2/3 of the Co2–Co2 pairs at 2.66 Å. An element's sites are numbered as they come in the structure. The real crystal's pattern can be another.", "Spin–orbit coupling is added to the collinear state by second variation. In r²SCAN the spin moments within atomic spheres are Ta ±0.07; W ±0.07; Co1 ±1.20 and ±1.04; Co2 ±1.18 and ±1.07 μB.", "The easiest direction is c. Spins along [120] cost 0.045 meV per magnetic atom more, and along a, the hardest, 0.132. The barrier between the first two is K = 0.46 MJ/m³, to within about 0.03 from the k-points and how they are summed. The order has less symmetry than the crystal, and this is for the domain whose spins are reversed by the shortest step along [110] and kept by that along a.", "In meV per magnetic atom, the energy along [120] less that along c is made of +0.0282 from spin–orbit coupling in second variation with smearing, −0.0060 from removing the smearing and +0.0229 from the dipolar fields between the atoms (without a sample's shape). Half the change in each element's spin–orbit energy is Ta −0.0014, W −0.0767, Co +0.1130. That splits what two elements cause together equally between them, and would add up to the first part if second order were exact.", "Orbital moments are means over a site's atoms, projected on orthogonalised (Löwdin) atomic orbitals, in second variation, and positive where parallel to the atom's spin.", "The elements' parts nearly cancel, so second variation may be far off a self-consistent result.", "The dipolar part is summed over the spin density of the run without spin–orbit coupling. It leaves out each atom's field on itself, taking an atom to be all the points that lie nearest to it. With touching spheres as the atoms, it would be +0.0226 meV per magnetic atom, in place of +0.0229.", "In its projected form, r²SCAN sees the spin density only along the direction that is being tested, so a tilt of the spins away from that direction has no exchange field. Symmetry lets the spins cant when they lie along some of these directions. The projected form leaves out the energy of that canting, which can exceed the whole anisotropy, and reverse its sign.", "The finest k-mesh has 1,728 points. The directions' energies are summed on it by tetrahedra, which have no smearing but converge more slowly with the k-mesh. The density, the spin and orbital moments and the elements' shares have a Gaussian smearing of 0.1 eV. The PAW data and the cutoff, of 561 eV, are the defaults of the DFT code.", "The remaining notes are on the crystal's structure and ground state.", "The magnetic order is undecided, since the lowest states are too close to rank with confidence.", "In its magnetic order, a distortion shifts atoms by up to 0.03 Å, which is averaged out in the structure that is given."]}, "run_times": {"this_property": ["r²SCAN single point (16 atoms, 216 k-points, spin-polarised): 57 s on 8 vCPUs (Intel Xeon).", "NumPy and SciPy, dipolar sum over the spin density: 7 s on 8 vCPUs (Intel Xeon).", "r²SCAN single point with force-theorem magnetic anisotropy, continued from the converged state (16 atoms, 216 k-points, 1,728-point k-mesh for the non-self-consistent bands, spin-polarised): 21 min on 8 vCPUs (Intel Xeon).", "Together these used 2.9 vCPU-hours."]}}